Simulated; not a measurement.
{"formula": "Ta3NbW2", "space_group": "P4/mmm", "property": "electric field gradients and quadrupole couplings", "method": {"name": "r²SCAN", "program": "dft", "known_error": "In our tests on 74 crystals, 83 quadrupole couplings of various elements lay typically 10% from the measured ones, and within 25% four times in five, though small ones can be far off."}, "notes": ["The gradients are for atoms at rest. Vzz is the tensor's principal value of largest size. A coupling is the size of eQVzz/h, for the isotope's tabulated quadrupole moment Q (Stone, IAEA, INDC(NDS)-0833, 2021). A site's number counts its element's sites in the structure's order.", "Spin–orbit coupling is left out, which can move the gradients at and beside Ta and W. In our tests it moved some heavy elements' by next to nothing, and Bi's in Bi₂Se₃ by over half."], "caution": "Some of these results are doubtful; see the notes after them.", "structure": {"cell": {"a": 3.24, "c": 9.843}, "sites": [["Ta", "1a", 0, 0, 0], ["Ta", "2g", 0, 0, 0.3247], ["Nb", "1d", 0.5, 0.5, 0.5], ["W", "2h", 0.5, 0.5, 0.1655]], "relaxed_in": "r²SCAN", "starting_structure": "a calculated one from the Alexandria database"}, "values": {"sites": {"Ta1": {"Vzz_1e21_V_per_m2": -4.76, "asymmetry": 0.0, "isotope": "181Ta", "quadrupole_coupling_size_MHz": 365, "highest_NQR_line_MHz": 78.2}, "Ta2": {"Vzz_1e21_V_per_m2": 4.13, "asymmetry": 0.0, "isotope": "181Ta", "quadrupole_coupling_size_MHz": 316, "highest_NQR_line_MHz": 67.8}, "Nb": {"Vzz_1e21_V_per_m2": -1.6, "asymmetry": 0.0, "Vzz_axis": "along c", "isotope": "93Nb", "quadrupole_coupling_size_MHz": 12.4, "highest_NQR_line_MHz": 2.07}, "W": {"Vzz_1e21_V_per_m2": null}}}, "ground_state": {"method": "r²SCAN", "program": "dft", "energy_above_hull_meV_per_atom": 13, "magnetic_order": "none"}, "notes_on_the_results": {"notes": ["In 10²¹ V/m², Vzz comes out as +0.38 (asymmetry 0.00) at W. That isn't given as a value, since it changes much with the k-points.", "By Löwdin's projections, Nb's d orbitals hold 4.43 electrons, and dxy + dx²−y² − (dxz + dyz)/2 − dz² is −0.01, with z along the axis of Vzz. These counts move charge from anions to cations, so they compare only between sites with like neighbours, and to about 0.03 electron. A positive imbalance makes Vzz more positive, but uneven p orbitals, which aren't counted, often outweigh it.", "At Ta1 and Ta2, a coarser mesh of k-points may change the gradient by up to a quarter, or by 0.04 × 10²¹ V/m² where it is small."]}, "run_times": {"this_property": ["r²SCAN single point with electric field gradients (6 atoms, 3,888 k-points): 11 s on 16 vCPUs (AMD EPYC).", "r²SCAN single point with electric field gradients (6 atoms, 1,800 k-points): 18 s on 4 vCPUs (AMD EPYC).", "r²SCAN single point (6 atoms, 864 k-points): 14 s on 4 vCPUs (AMD EPYC).", "Together these used 5.1 vCPU-minutes."]}}